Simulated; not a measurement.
{"formula": "HfNi5B2", "space_group": "Immm", "property": "electric field gradients and quadrupole couplings", "method": {"name": "r²SCAN", "program": "our DFT code", "known_error": "In our tests on 74 crystals, 83 quadrupole couplings of various elements lay typically 10% from the measured ones, and within 25% four times in five, though small ones can be far off."}, "notes": ["The gradients are for atoms at rest. Vzz is the tensor's principal value of largest size. A coupling is the size of eQVzz/h, for the isotope's tabulated quadrupole moment Q (Stone, IAEA, INDC(NDS)-0833, 2021). A site's number counts its element's sites in the structure's order.", "Spin–orbit coupling is left out, which can move the gradients at and beside Hf. In our tests it moved some heavy elements' by next to nothing, and Bi's in Bi₂Se₃ by over half."], "caution": "Some of these results are doubtful; see the notes after them.", "values": {"sites": {"Hf": {"Vzz_1e21_V_per_m2": -9.72, "asymmetry": 0.29, "isotope": "177Hf", "quadrupole_coupling_size_MHz": 792, "highest_NQR_line_MHz": 168}, "Ni1": {"Vzz_1e21_V_per_m2": -1.64, "asymmetry": 0.6, "isotope": "61Ni", "quadrupole_coupling_size_MHz": 6.41, "highest_NQR_line_MHz": 3.39}, "Ni2": {"Vzz_1e21_V_per_m2": -1.6, "asymmetry": 0.66, "isotope": "61Ni", "quadrupole_coupling_size_MHz": 6.26, "highest_NQR_line_MHz": 3.35}, "B": {"Vzz_1e21_V_per_m2": 0.54, "asymmetry": 0.37, "Vzz_axis": "along a", "isotope": "11B", "quadrupole_coupling_size_MHz": 0.532, "highest_NQR_line_MHz": 0.272}}}, "structure": {"cell": {"a": 3.365, "b": 6.094, "c": 8.053}, "sites": [["Hf", "2a", 0, 0, 0], ["Ni", "2d", 0.5, 0, 0.5], ["Ni", "8l", 0, 0.1934, 0.3453], ["B", "4j", 0.5, 0, 0.2498]], "relaxed_in": "r²SCAN", "starting_structure": "a calculated one from the Alexandria database"}, "ground_state": {"method": "r²SCAN", "program": "our DFT code", "energy_above_hull_meV_per_atom": 44, "magnetic_order": "none"}, "notes_on_the_results": {"notes": ["By Löwdin's projections, B's p orbital along the axis of Vzz holds 0.92 electrons, and the two across it 0.99 each on average. These counts move charge from anions to cations, so they compare only between sites with like neighbours, and to about 0.03 electron. In our tests an imbalance of under 0.2 electron followed the gradient poorly.", "The gradient at Ni1 and Ni2 is less sure than the known error says. In our repeats of gradients over 0.3 × 10²¹ V/m² that passed our other checks, our DFT code's and VASP's sizes differed by over a quarter at 17 of 48 sites of Ni and 12 of 44 of Ir, against 4% of all others.", "At Hf, Ni1 and Ni2, a coarser mesh of k-points may change the gradient by up to a quarter, or by 0.04 × 10²¹ V/m² where it is small."]}, "run_times": {"this_property": ["Our DFT code, r²SCAN single point with electric field gradients, 2 runs (8 atoms): 12 s (2,304 k-points) and 32 s (5,184 k-points) on 16 vCPUs (AMD EPYC).", "Our DFT code, r²SCAN single point (8 atoms, 1,152 k-points): 43 s on 4 vCPUs (AMD EPYC).", "Together these used 15 vCPU-minutes."]}}